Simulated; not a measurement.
{"formula": "KFe(SO4)2·H2O", "space_group": "P2_1/m", "property": "dielectric response", "method": {"name": "r²SCAN+U (U = 2.5 eV on Fe) finite displacements for the vibrations and the Born charges, by forces and Berry phases, and HSE06 perturbation theory for the electronic permittivity, at 0 K, in its magnetic order and averaged over that order's domains", "program": "dft", "known_error": "In our tests of this method on magnetic insulators in which HSE06 gave a value, most of them with a U, the electronic permittivity was typically 5% from the measured one (12 crystals, whose mean errors reached 10%), and the static one typically 7% (15, many measured at room temperature, whose mean errors reached 21%), but no tested crystal was molecular or hydrogen-bonded."}, "notes": ["Perturbation theory here doesn't take r²SCAN with spin, so the electronic permittivity is HSE06's, on the same structure.", "Harmonic stretches of bonds to H lie several per cent above the real ones.", "Any group that turns in the real crystal, and would add to the static permittivity, is held here in one orientation.", "The indices and the reflectance, at normal incidence, hold well below the gap and above the vibrations, and the polarisability is by Clausius and Mossotti's relation. A single permittivity is a mean over directions, and the single index and the reflectance follow from the mean electronic permittivity. The principal indices are listed lowest first, and the birefringence is their spread.", "Tensors have x along a and y in the plane of a and b, and a Born tensor is that of the atom at its site's listed position, with a row for each direction of the field. An element's sites are numbered in the structure's order.", "The listed frequencies are harmonic, at Γ and transverse, with each degenerate set given once. Stability away from Γ wasn't calculated.", "The remaining notes are on the crystal's structure and ground state.", "In our tests on oxides, the gap in r²SCAN with a U missed measured ones by 0.5 eV on average, and was about as often too wide as too narrow.", "r²SCAN+U can choose the wrong magnetic order, or give one to a crystal that really has none."], "structure": {"cell": {"a": 7.928, "b": 5.149, "c": 9.082, "beta": 102.76}, "sites": [["K", "2e", 0.0758, 0.25, 0.2151], ["Fe", "2e", 0.5892, 0.25, 0.2255], ["H", "4f", 0.3279, 0.596, 0.5001], ["S", "2e", 0.163, 0.25, 0.6553], ["S", "2e", 0.6567, 0.25, 0.8819], ["O", "2e", 0.2402, 0.25, 0.5226], ["O", "2e", 0.5604, 0.25, 0.0042], ["O", "2e", 0.6096, 0.25, 0.4542], ["O", "2e", 0.8426, 0.25, 0.9362], ["O", "2e", 0.9757, 0.25, 0.6216], ["O", "4f", 0.226, 0.0164, 0.7519], ["O", "4f", 0.3973, 0.5158, 0.2142]], "relaxed_in": "r²SCAN+U (U = 2.5 eV on Fe)", "starting_structure": "a measured one from the Crystallography Open Database"}, "values": {"static_permittivity": 7.4, "electronic_permittivity": 2.67, "ionic_permittivity": 4.73, "refractive_index": 1.63, "principal_refractive_indices": [1.563, 1.629, 1.704], "birefringence": 0.141, "reflectance_below_the_gap": 0.058, "electronic_polarisability_Å3_per_formula_unit": 15.4, "static_permittivity_tensor": [[5.34, 0, 0.14], [0, 10.7, 0], [0.14, 0, 6.1]], "electronic_permittivity_tensor": [[2.54, 0, 0.11], [0, 2.9, 0], [0.11, 0, 2.56]], "born_charges_e": [{"site": "K", "mean": 1.26, "tensor": [[1.45, 0, -0.04], [0, 1.17, 0], [-0.02, 0, 1.18]]}, {"site": "Fe", "mean": 3.7, "tensor": [[3.08, 0, 0.02], [0, 4.54, 0], [0.86, 0, 3.48]]}, {"site": "H", "mean": 0.6, "tensor": [[0.52, 0.13, -0.05], [0.19, 0.83, 0.02], [-0.05, 0.04, 0.46]]}, {"site": "S1", "mean": 3.93, "tensor": [[3.32, 0, 0.86], [0, 4.93, 0], [0.29, 0, 3.55]]}, {"site": "S2", "mean": 3.93, "tensor": [[3.26, 0, 0.72], [0, 4.52, 0], [-0.77, 0, 3.99]]}, {"site": "O1", "mean": -1.42, "tensor": [[-1.13, 0, 0.19], [0, -1.44, 0], [0.48, 0, -1.7]]}, {"site": "O2", "mean": -1.61, "tensor": [[-1.1, 0, 0.41], [0, -0.98, 0], [1.01, 0, -2.76]]}, {"site": "O3", "mean": -1.08, "tensor": [[-0.71, 0, 0.1], [0, -1.18, 0], [0.11, 0, -1.35]]}, {"site": "O4", "mean": -1.36, "tensor": [[-1.93, 0, -0.48], [0, -1.07, 0], [-0.14, 0, -1.06]]}, {"site": "O5", "mean": -1.41, "tensor": [[-2.02, 0, -0.35], [0, -1.2, 0], [-0.48, 0, -1.03]]}, {"site": "O6", "mean": -1.81, "tensor": [[-1.3, 0.61, -0.38], [0.89, -2.86, 0.96], [-0.46, 0.79, -1.26]]}, {"site": "O7", "mean": -1.76, "tensor": [[-1.33, 0.61, -0.28], [0.74, -2.62, 0.79], [-0.16, 0.73, -1.34]]}], "infrared_active_frequencies_cm-1": [62, 88, 96, 106, 111, 128, 138, 144, 154, 172, 195, 204, 210, 245, 261, 264, 323, 326, 405, 422, 442, 452, 474, 572, 589, 596, 616, 622, 663, 727, 818, 957, 988, 1011, 1016, 1083, 1157, 1219, 1260, 1584, 3518, 3558], "permittivity_that_each_adds": [0.27, 0.06, 0.19, 0.22, 0.22, 0.26, 0.06, 0.0, 0.12, 0.16, 0.32, 0.08, 0.06, 0.08, 0.95, 0.38, 0.13, 0.07, 0.1, 0.0, 0.03, 0.0, 0.09, 0.05, 0.02, 0.0, 0.02, 0.05, 0.03, 0.08, 0.08, 0.12, 0.05, 0.01, 0.13, 0.12, 0.01, 0.06, 0.02, 0.0, 0.0, 0.01], "other_optical_frequencies_cm-1": [45, 68, 77, 81, 102, 106, 130, 132, 137, 146, 153, 160, 181, 197, 199, 216, 244, 260, 288, 319, 417, 421, 450, 464, 482, 485, 577, 593, 599, 621, 625, 666, 749, 825, 959, 1001, 1013, 1017, 1066, 1134, 1223, 1263, 1584, 3514, 3558], "highest_polar_longitudinal_frequency_cm-1": 3574}, "measured": ["Measured: refractive index 1.65 (krausite, at 589 nm, single value).", "Measured: refractive index 1.65 (krausite, at 589 nm, single listed value)."], "ground_state": {"method": "r²SCAN+U", "program": "dft", "energy_above_hull_meV_per_atom": 0, "magnetic_order": "antiferromagnetic"}, "notes_on_the_results": {"notes": ["Of the 4.73 that the ions add to the mean permittivity, 0.95 comes from the vibration at 261 cm⁻¹ (kinetic energy 55% O and 43% Fe). The lowest vibration that adds 0.1 or more is at 62 cm⁻¹ (96% O), and adds 0.27. The polar vibrations' mean frequency, weighted by what each adds and taken over inverse squares, is 152 cm⁻¹.", "The lowest optical vibration's kinetic energy is 76% O, and the highest one's 92% H.", "The structure's symmetry forbids piezoelectricity.", "For comparison, the crystal was relaxed again and calculated wholly in PBEsol, with a U of 3.5 eV on Fe. Its volume there is 2.2% larger. Its gap on the k-mesh is then 2.04 eV. That gives a mean electronic permittivity of 3.04 and no firm static one, with the lowest vibration at 26i cm⁻¹. That relaxation, and any run in PBEsol with phonons or Berry phases, count in this record's times, but not in its values."]}, "run_times": {"this_property": ["r²SCAN+U finite-difference Γ-point phonons with their ground state (60 atoms, 24 k-points, spin-polarised): 52 min on 16 vCPUs (Intel Xeon).", "r²SCAN+U single point with Berry-phase polarisation, 91 runs (60 atoms, 48 k-points, spin-polarised): 57 s to 4.2 min each on 16 vCPUs, summing to 3.0 h.", "HSE06 single point (60 atoms, 8 k-points, spin-polarised): 2.7 min on 16 vCPUs (Intel Xeon).", "HSE06 DFPT permittivity and Born charges with their ground state (60 atoms, 8 k-points, further k-points of its own for the field's response, spin-polarised): 18 min on 32 vCPUs (Intel Xeon).", "PBEsol+U single point, 2 runs (60 atoms, spin-polarised): 9 s (16 k-points) and 29 s (60 k-points) on 16 vCPUs (AMD EPYC).", "PBEsol+U relaxation (60 atoms, 16 k-points, spin-polarised, 9 steps): 40 s on 16 vCPUs (AMD EPYC).", "PBEsol+U single point with band energies, 2 runs (60 atoms, 60 k-points, spin-polarised): 66 s (bands at 69 k-points) and 67 s (bands at 38 k-points) on 16 vCPUs (AMD EPYC).", "PBEsol+U DFPT Γ-point phonons, permittivity and Born charges with their ground state (60 atoms, 24 k-points, further k-points of its own for the field's response, spin-polarised): 72 min on 16 vCPUs (Intel Xeon).", "Together these used 92 vCPU-hours."]}}